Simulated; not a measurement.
{"formula": "TaAl3", "space_group": "I4/mmm", "property": "relaxed structure and ground state", "method": {"name": "vdW-DF3-opt2", "program": "VASP 6.6.1", "in_general": "The crystal is relaxed with density functional theory in VASP, a plane-wave PAW code, using vdW-DF3-opt2, a nonlocal van der Waals functional, with spin. DFT starts from a learned potential's guess (PET-MAD or PET-OMat) where that lies near the starting structure, and from the starting structure too where the guess goes far. A few collinear magnetic orders are tried wherever a moment survives, and the relaxation keeps the starting symmetry unless such an order lowers it. All this is at 0 K, for perfectly ordered crystals, without zero-point energy, spin–orbit coupling or a Hubbard U. VASP gives the energies, forces and stresses, and our own optimiser moves the atoms and the cell, with the stress corrected for the finite cutoff."}, "values": {"volume_Å3_per_atom": 15.73, "density_g_per_cm3": 6.91, "formation_energy_eV_per_atom": -0.319, "band_gap_eV": 0.0, "magnetic_order": "none"}, "structure": {"cell": {"a": 3.841, "c": 8.533}, "sites": [["Ta", "2a", 0, 0, 0], ["Al", "2b", 0, 0, 0.5], ["Al", "4d", 0, 0.5, 0.25]], "relaxed_in": "vdW-DF3-opt2", "starting_structure": "a measured one from the Crystallography Open Database", "before_relaxation": {"space_group": "I4/mmm", "cell": {"a": 3.841, "c": 8.54}, "sites": [["Ta", "2a", 0, 0, 0], ["Al", "2b", 0, 0, 0.5], ["Al", "4d", 0, 0.5, 0.25]]}}, "measured": ["Measured at an unlisted temperature: a = 3.841 Å and c = 8.540 Å (Condron et al., Inorganic Chemistry, 2003; COD 4312726). The relaxed volume is 0.1% smaller."], "notes_on_the_results": {"notes": ["Relaxed TaAl₃: space group I4/mmm, 4 atoms in the primitive cell, 15.73 Å³ per atom, 6.91 g/cm³", "Neighbours: Ta has 12 Al (4 at 2.72 and 8 at 2.87 Å) [cuboctahedron]. Al1 has 4 Ta at 2.72 Å and 8 Al at 2.87 Å [cuboctahedron]. Al2 has 8 Al (4 at 2.72 and 4 at 2.87 Å) and 4 Ta at 2.87 Å [cuboctahedron]. The shortest Ta–Ta distance is 3.84 Å.", "Formation energy: −0.319 eV per atom, from bcc Ta (space group Im-3m) and fcc Al (space group Fm-3m).", "Magnetism: no moments survive from a start with parallel spins.", "Band gap (vdW-DF3-opt2): none, as the valence and conduction bands overlap, by at least 0.47 eV. The density of states at the Fermi level, averaged over about 0.1 eV, is 0.17 per eV per atom."]}, "run_times": {"this_calculation": ["VASP, vdW-DF3-opt2 single point (4 atoms, 75 k-points, spin-polarised, light settings): 14 s on 16 vCPUs (AMD EPYC).", "The learned potential PET-OMat, finite-difference Hessian to precondition DFT's relaxation, 2 runs (4 atoms): 7 to 11 s each on 4 vCPUs.", "VASP, vdW-DF3-opt2 relaxation, 2 runs (4 atoms, 3 steps): 39 s (400 k-points) and 83 s (2,025 k-points) on 16 vCPUs (AMD EPYC).", "VASP, vdW-DF3-opt2 single point with band energies (4 atoms, 800 k-points, bands at 760 k-points): 64 s on 16 vCPUs (AMD EPYC).", "Together these used 55 vCPU-minutes."]}}